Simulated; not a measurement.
{"formula": "Nb2V4Sn3C3", "space_group": "C2/c", "property": "Mössbauer parameters", "of": {"nucleus": "119Sn"}, "method": {"name": "r²SCAN", "program": "dft", "known_error": "In our tests its isomer shifts missed 27 measured ones by 0.12 mm/s on average, and its splittings were typically a quarter off, and too large for tin(II)."}, "notes": ["The parameters are for atoms at rest. Velocities are for the γ ray of 23.87 keV. The splitting has the sign of eQVzz, for the excited level's tabulated quadrupole moment Q of −132 mb (Stone, IAEA, INDC(NDS)-0833, 2021). A site's number counts its element's sites in the structure's order.", "The hyperfine field rests on the calculated magnetic order, leaves out its orbital and dipolar parts, and isn't given as a value. At Sb in Pd₂MnSb it was 15% too large (Phys. Rev. C 13, OSTI 7362589).", "The isomer shift is against CaSnO₃ or SnO₂, from the density at the nucleus by a straight line that is fitted to the measured shifts of 27 sites. How well it ranks similar crystals hasn't been tested.", "Spin–orbit coupling is left out, which can move the gradients at and beside Sn. In our tests it moved some heavy elements' by next to nothing, and Bi's in Bi₂Se₃ by over half.", "The gradients are those of the magnetic state, whose order, uneven filling of the orbitals or slight distortion can give a site a gradient or an asymmetry that the structure's symmetry forbids.", "The remaining notes are on the crystal's structure and ground state.", "r²SCAN puts grey tin, the reference for Sn, about 0.1 eV per atom too far below white tin, the metal (against the real difference in Mehl et al., arXiv:2010.07168). So a metal's formation energy can be about 0.1 eV too high for each Sn atom, as our fit to measured intermetallics also finds, with a wide scatter. That changes its energy above the hull only where elemental Sn is a competing phase.", "r²SCAN can give a metal moments that are too large, or that the real one lacks, and can choose the wrong order."], "values": {"sites": {"Sn1": {"isomer_shift_mm_per_s": 1.98, "quadrupole_splitting_mm_per_s": 2.19, "Vzz_1e21_V_per_m2": -26.4, "asymmetry": 0.07, "Vzz_axis": "at 37° to its shortest bond (to V)", "contact_hyperfine_field_T": null}, "Sn2": {"isomer_shift_mm_per_s": 1.97, "quadrupole_splitting_mm_per_s": 2.15, "Vzz_1e21_V_per_m2": -26.0, "asymmetry": 0.07, "Vzz_axis": "at 37° to its shortest bond (to V)", "contact_hyperfine_field_T": null}}, "mean_isomer_shift_mm_per_s": 1.98}, "structure": {"cell": {"a": 9.481, "b": 5.468, "c": 13.666, "beta": 103.36}, "sites": [["Nb", "8f", 0.0545, 0.0829, 0.9148], ["V", "8f", 0.1088, 0.4165, 0.0766], ["V", "8f", 0.2246, 0.4165, 0.4235], ["Sn", "4e", 0, 0.5624, 0.25], ["Sn", "8f", 0.1772, 0.0936, 0.2502], ["C", "4c", 0.25, 0.25, 0], ["C", "8f", 0.0854, 0.2568, 0.5]], "relaxed_in": "r²SCAN", "starting_structure": "a calculated one from the Open Quantum Materials Database"}, "ground_state": {"method": "r²SCAN", "program": "dft", "energy_above_hull_meV_per_atom": 45, "magnetic_order": "antiferromagnetic"}, "notes_on_the_results": {"notes": ["At Sn1 the calculation gives a contact hyperfine field of size 13.2 T.", "At Sn2 the calculation gives a contact hyperfine field of size 10.7 T.", "By Löwdin's projections, Sn1's valence shell holds 1.41 s and 2.85 p electrons, of which the p orbital along the axis of Vzz holds 1.20 electrons, and the two across it 0.83 each on average; Sn2's valence shell holds 1.41 s and 2.86 p electrons, of which the p orbital along the axis of Vzz holds 1.20 electrons, and the two across it 0.83 each on average. These counts move charge from anions to cations, so they compare only between sites with like neighbours, and to about 0.03 electron. In our tests such counts followed large changes of a gradient, but not always those of about 10%. In a few test crystals an s electron was worth about +3.6 mm/s of shift, and a p electron −0.4."]}, "run_times": {"this_property": ["r²SCAN single point with electric field gradients, 2 runs (24 atoms, spin-polarised): 5.5 min (288 k-points) and 14 min (576 k-points) on 16 vCPUs (Intel Xeon).", "r²SCAN single point (24 atoms, 288 k-points, spin-polarised): 8.1 min on 16 vCPUs (Intel Xeon).", "Together these used 7.5 vCPU-hours."]}}